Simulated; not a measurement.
{"formula": "K4P4O12·2H2O", "space_group": "P-1", "property": "band gap under pressure", "method": {"name": "r²SCAN, from cells of slightly less and more volume with the shape and atoms relaxed, at 0 K", "program": "dft", "known_error": "In our tests of r²SCAN on nine mostly stiff crystals without moments, the gap's dE/d ln V was on average 1.0 eV from the measured one and its dE/dP 7 meV per GPa, though a soft crystal's error per GPa can be many times that."}, "notes": ["The remaining notes are on the crystal's structure and ground state.", "The gap in r²SCAN is typically 20 to 30% too narrow, by our tests."], "structure": {"cell": {"a": 8.131, "b": 8.205, "c": 11.18, "alpha": 82.37, "beta": 84.29, "gamma": 88.85}, "sites": [["K", "2i", 0.1137, 0.202, 0.0701], ["K", "2i", 0.2139, 0.3762, 0.4258], ["K", "2i", 0.253, 0.7939, 0.552], ["K", "2i", 0.3195, 0.7184, 0.0476], ["H", "2i", 0.236, 0.0133, 0.3196], ["H", "2i", 0.4036, 0.0544, 0.3579], ["H", "2i", 0.4313, 0.3818, 0.1663], ["H", "2i", 0.48, 0.2011, 0.1826], ["P", "2i", 0.0209, 0.7859, 0.2825], ["P", "2i", 0.1254, 0.504, 0.7965], ["P", "2i", 0.2827, 0.0441, 0.7857], ["P", "2i", 0.4419, 0.3605, 0.6979], ["O", "2i", 0.0236, 0.3311, 0.8153], ["O", "2i", 0.0242, 0.6385, 0.7373], ["O", "2i", 0.0509, 0.6879, 0.3999], ["O", "2i", 0.1477, 0.902, 0.2165], ["O", "2i", 0.1517, 0.1158, 0.6923], ["O", "2i", 0.1875, 0.5155, 0.9152], ["O", "2i", 0.1989, 0.9845, 0.9072], ["O", "2i", 0.2727, 0.4696, 0.6934], ["O", "2i", 0.2856, 0.0613, 0.383], ["O", "2i", 0.3847, 0.2069, 0.7998], ["O", "2i", 0.3926, 0.9294, 0.7212], ["O", "2i", 0.4226, 0.2816, 0.1289], ["O", "2i", 0.4313, 0.5505, 0.249], ["O", "2i", 0.4776, 0.3088, 0.576]], "relaxed_in": "r²SCAN", "starting_structure": "a measured one from the Crystallography Open Database"}, "values": {"gap_slope_with_pressure_meV_per_GPa": 132, "gap_slope_with_log_volume_eV": -3.44, "least_direct_gap_slope_with_log_volume_eV": -3.44, "hydrostatic_bulk_modulus_GPa": 26.1}, "ground_state": {"method": "r²SCAN", "program": "dft", "energy_above_hull_meV_per_atom": 30, "band_gap_eV": 5.95, "magnetic_order": "none"}, "notes_on_the_results": {"notes": ["With 2% less and more volume (steps of 0.02 in ln V), and the shape and atoms relaxed, the pressure changes by +0.55 and −0.50 GPa, which is a bulk modulus of 26.1 GPa. Each 1% of volume changes a by 0.44%, b by 0.38% and c by 0.17%, and the angles too.", "The r²SCAN gap changes by +69 meV when squeezed and by −69 meV when stretched, so dE/d ln V is −3.44 eV and dE/dP is 131.8 meV per GPa.", "The gap stays direct, so the least direct gap has nearly the same slope."]}, "run_times": {"this_property": ["r²SCAN relaxation in a fixed cell, 9 runs (52 atoms, 60 k-points): from 37 s (3 steps) to 4.3 min (10 steps) on 16 vCPUs, summing to 18 min.", "r²SCAN single point with band energies, 3 runs (52 atoms, 18 k-points, bands at 34 k-points): 28 to 49 s each on 16 vCPUs (Intel Xeon), summing to 1.8 min.", "Together these used 5.4 vCPU-hours."]}}